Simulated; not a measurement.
{"formula": "Nb9WO25", "space_group": "C2", "property": "surface energy and work function", "of": {"face": "(1 0 0)", "termination": "half a plane of O, with NbO at 0.49 Å beneath it as cut"}, "method": {"name": "r²SCAN+U (U = 3 eV on W) on a slab", "program": "dft", "known_error": "In our r²SCAN tests on four faces of Fe and Ni, work functions were 0.25 to 1.0 eV too low, and Fe's mean surface energy matched measurement; other magnets' are untested. No slab in those tests had a U."}, "notes": ["The slab was started in the crystal's magnetic order, and no other was tried at the face.", "The surface stress is rough: in our test on one face of a metal, it went from 0.8 to 1.9 N/m with the mesh and the thickness.", "The cut leaves half of one plane on each side, and a face that ends in a whole plane can have very different values.", "The cut breaks 13.2 Nb–O (1.85 to 2.30 Å) bonds per nm², for the two new faces together.", "With a U, the d or f electrons at a face may have several states, and no other was sought.", "The values leave out spin–orbit coupling.", "The remaining notes are on the crystal's structure and ground state.", "r²SCAN+U can choose the wrong magnetic order, or give one to a crystal that really has none."], "caution": "Some of these results are doubtful; see the notes after them.", "structure": {"cell": {"a": 22.495, "b": 3.821, "c": 15.907, "beta": 135}, "sites": [["Nb", "2a", 0, 0, 0], ["Nb", "4c", 0.0968, 0.9741, 0.3178], ["Nb", "4c", 0.1243, 0.9631, 0.8076], ["Nb", "4c", 0.1833, 0.4779, 0.559], ["Nb", "4c", 0.2209, 0.9673, 0.1242], ["W", "2b", 0, 0.2204, 0.5], ["O", "2a", 0, 0.4793, 0], ["O", "4c", 0.0157, 0.97, 0.7371], ["O", "4c", 0.0498, 0.9763, 0.1672], ["O", "4c", 0.0573, 0.4738, 0.4832], ["O", "4c", 0.0741, 0.9672, 0.6314], ["O", "4c", 0.1111, 0.4737, 0.3633], ["O", "4c", 0.1173, 0.9721, 0.0675], ["O", "4c", 0.1486, 0.4666, 0.8076], ["O", "4c", 0.159, 0.9744, 0.5104], ["O", "4c", 0.1769, 0.9675, 0.9639], ["O", "4c", 0.213, 0.973, 0.3899], ["O", "4c", 0.2214, 0.4705, 0.7057], ["O", "4c", 0.2479, 0.9675, 0.859]], "relaxed_in": "r²SCAN+U (U = 3 eV on W)", "starting_structure": "a guess, made by putting other elements into another crystal's structure, and relaxing or resizing it with learned potentials", "slab": {"atoms": 70, "thickness_A": 15.9, "surface_cell": {"a": 3.82, "b": 15.91, "gamma": 90.0}}}, "values": {"surface_energy_J_per_m2": 0.98, "work_function_eV": 4.53, "tensile_surface_stress_averaged_over_directions_N_per_m": 1.9, "outer_atoms_move_out_from_slab_middle_A": {"O": -0.21}}, "ground_state": {"method": "r²SCAN+U", "program": "dft", "energy_above_hull_meV_per_atom": 0, "magnetic_order": "ferromagnetic", "kind_of_order_is_decided_in_this_method": false}, "notes_on_the_results": {"notes": ["Relaxing moves O atoms by up to 2.0 Å, so the values are of a face that has rearranged, and may no longer end as it was cut.", "The slab is bare and stoichiometric. A learned potential (PET-OMat) chose its cut and starting positions, from which r²SCAN+U relaxed it. A reconstruction may have been missed, and no other thickness was tried.", "Another cut of this face gives 0.93 J/m².", "The remaining notes are on the crystal's structure and ground state.", "The lowest calculated mixture of competing phases rests on the fitted energy of W, with which that metal's compounds are usually off by 0.1 eV for each of its atoms, and seldom by over 0.3. Alloys and other metal-rich compounds of W are left out in r²SCAN+U, and one of them might lower the mixture.", "The ground state's Fermi level lies about 0.2 eV above a gap of about 2.7 eV, with 1 electron between them for every 35 atoms. A functional without exact exchange, or a high symmetry, can spread out a carrier that the real crystal traps.", "The crystal comes out as a metal with its U, which suits insulators: a U favours moments, and an order of charges or orbitals that would open a gap can be missed."]}, "run_times": {"this_property": ["The learned potential PET-OMat, first guess at the structure, which DFT may not use (35 atoms): 12 s on 4 vCPUs (AMD EPYC).", "The learned potential PET-OMat, screening and relaxations of candidate slabs, 5 runs: from 2.3 min (at most 96 atoms, 1 face) to 10 min (at most 174 atoms, 9 faces) on 16 vCPUs, summing to 29 min.", "r²SCAN+U relaxation in a fixed cell, 6 runs (spin-polarised, cell with vacuum): from 3.5 min (35 atoms, 40 k-points, 8 steps) to 6.6 min (70 atoms, 30 k-points, 9 steps) on 16 vCPUs (AMD EPYC), summing to 31 min.", "r²SCAN+U single point, 9 runs (spin-polarised): from 3.4 min (35 atoms, 75 k-points, cell with vacuum) to 8.7 min (35 atoms, 450 k-points) on 16 vCPUs (AMD EPYC), summing to 53 min.", "Together these used 30 vCPU-hours.", "These runs were for 6 cuts of its faces together."]}}